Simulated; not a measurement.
{"formula": "SrPaUS6", "space_group": "P-31c", "property": "effective masses", "method": {"name": "r²SCAN+rVV10 without spin–orbit coupling or phonons, as the bare bands' conductivity masses, averaged over each edge's carriers at 300 K", "program": "The DFT code and BoltzTraP2 26.3.1"}, "notes": ["A carrier's mass is the harmonic mean over directions.", "The distance to the next band is the least at one k-point, among the states within 0.1 eV of the edge.", "A density-of-states mass is that of one band with both spins which would hold as many carriers.", "The moments are held in their order, which a real crystal may have lost at 300 K. Another order, even of nearly the same energy, can halve or double a heavy mass.", "Values are capped at 50 mₑ. A heavier mass is only rough, and the interpolation's noise can make it far too light.", "In reality an actinide's 5f bands are much changed by spin–orbit coupling and by correlation, which are left out, so the figures for any edge that is made of them are only a rough guide.", "Coordinates of k are in the reciprocal axes of the conventional cell.", "The remaining notes are on the crystal's structure and ground state.", "Few compounds of Pa have been made, so a missing competing phase is likelier than usual.", "A partly filled 5f shell has several states in r²SCAN, and a calculation can end in one that is up to 0.1 eV per atom above the lowest, with another gap and another ranking of the magnetic orders.", "The ground state's moments on uranium are the spins alone, without the orbital moments that spin–orbit coupling brings. The real moments on uranium, and their order, may be quite different, or they may vanish.", "r²SCAN puts the filled 5f levels of uranium too high and the empty ones too low, so the real gap may be much wider than r²SCAN's.", "With spin–orbit coupling a gap in r²SCAN+rVV10 is usually too narrow, so it needn't be nearer the real one than the gap without.", "r²SCAN+rVV10 can choose the wrong magnetic order, or give one to a crystal that really has none."], "caution": "Some of these results are doubtful; see the notes after them.", "structure": {"cell": {"a": 6.921, "c": 12.209}, "sites": [["Sr", "2b", 0, 0, 0], ["Pa", "2c", "1/3", "2/3", 0.25], ["U", "2d", "2/3", "1/3", 0.25], ["S", "12i", 0.0028, 0.3704, 0.6319]], "relaxed_in": "r²SCAN+rVV10", "starting_structure": "a calculated one from the Alexandria database"}, "values": {"electron_mass_mₑ": 15, "electron_masses_by_direction_mₑ": {"in the ab plane": 14, "along c": 15}, "electron_density_of_states_mass_mₑ": 11, "effective_density_of_conduction_states_at_300_K_per_cm3": 8.9e+20, "conduction_bottom_at": "near k = (0.11, 0.06, 0)", "distance_to_the_next_conduction_band_of_its_spin_eV": 0.0, "distance_to_the_conduction_bottom_of_the_other_spin_eV": 0.45, "hole_mass_mₑ": "over 50", "hole_masses_by_direction_mₑ": {"in the ab plane": "over 50", "along c": "over 50"}, "hole_density_of_states_mass_mₑ": 19, "effective_density_of_valence_states_at_300_K_per_cm3": 2e+21, "valence_top_at": "Γ", "distance_to_the_next_valence_band_of_its_spin_eV": 0.0, "distance_to_the_valence_top_of_the_other_spin_eV": 0.55}, "ground_state": {"method": "r²SCAN+rVV10", "program": "dft", "energy_above_hull_meV_per_atom": 45, "magnetic_order": "ferromagnetic", "kind_of_order_is_decided_in_this_method": false}, "notes_on_the_results": {"notes": ["The valence band comes within 0.02 eV of its top at a point near k = (0.11, 0.06, 0) too.", "Holes, whose edge lies at Γ: 210 mₑ in the ab plane and 79 along c, with a harmonic mean of 140. Their band comes within 0.02 eV of that edge at a point near k = (0.11, 0.06, 0), where the gap counts as direct. Their density-of-states mass, that of one band with both spins which would hold as many carriers as all their valleys do, is 18.7 mₑ. At the edge's own wavevector, the next band of its spin lies 0.06 eV lower. Among the states within 0.1 eV of the edge, that vertical distance falls to zero. The other spin's edge lies about 0.55 eV lower.", "HSE06 puts the conduction bottom near k = (0.17, 0, 0), so the electrons' masses may differ from these.", "The gap of these bands, 1.16 eV, is well under HSE06's, 2.43, so their edges may be other states than the real ones, or have other shapes.", "The remaining notes are on the crystal's structure and ground state.", "The magnetic order is undecided, since the lowest states are too close to rank with confidence."], "on_the_method": {"known_error": "We have no test on magnets or on bands as narrow as its electrons' and holes', whose masses depend strongly on the functional, and whose real carriers often hop as small polarons."}}, "run_times": {"this_property": ["r²SCAN+rVV10 single point with band energies, 6 runs (18 atoms, 75 k-points, spin-polarised): from 12 s (bands at 3 k-points) to 2.5 min (bands at 320 k-points) on 16 vCPUs (Intel Xeon), summing to 6.9 min.", "BoltzTraP2, band interpolation and Boltzmann transport (18 atoms, 15 bands, 54 irreducible k-points): 5 s on 4 vCPUs (AMD EPYC).", "Together these used 1.8 vCPU-hours."]}}